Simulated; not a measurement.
{"formula": "Y3Ru2Pd", "space_group": "P4/mmm", "property": "plasma frequency and Fermi velocity", "method": {"name": "r²SCAN", "program": "The DFT code and BoltzTraP2 26.3.1", "known_error": "In our tests on 28 metals, its plasma frequencies missed the measured ones by 13% in the median and were mostly too high, most of all in the magnets Fe and FeSn, at 1.7 and 2.6 times the measured."}, "notes": ["BoltzTraP2 interpolated the bands from 1050 irreducible k-points. The sums over the Fermi surface are at 300 K, without spin–orbit coupling. The plasma frequency is Drude's, unscreened. All electrons are taken to have one mean free path λ, which isn't calculated. Correlations that make electrons heavier are left out."], "structure": {"cell": {"a": 3.438, "c": 10.208}, "sites": [["Y", "1a", 0, 0, 0], ["Y", "2g", 0, 0, 0.3252], ["Ru", "2h", 0.5, 0.5, 0.1692], ["Pd", "1d", 0.5, 0.5, 0.5]], "relaxed_in": "r²SCAN", "starting_structure": "a calculated one from the Open Quantum Materials Database"}, "values": {"plasma_frequency_eV": 4.56, "rms_fermi_velocity_1e5_m_per_s": 6.38, "resistivity_times_mean_free_path_1e-16_ohm_m2": 16.2, "lowest_plasma_frequency_eV": 4.21, "highest_plasma_frequency_eV": 5.19, "resistivity_times_mean_free_path_along_best_axis_1e-16_ohm_m2": 13.8, "resistivity_times_mean_free_path_along_worst_axis_1e-16_ohm_m2": 17.8}, "ground_state": {"method": "r²SCAN", "program": "dft", "energy_above_hull_meV_per_atom": 2, "magnetic_order": "none"}, "notes_on_the_results": {"notes": ["The plasma frequency is 4.21 eV in the ab plane and 5.19 along c, with a root mean square of 4.56. On their own k-mesh, these sums have 0.39 states per eV and atom at the Fermi level.", "The resistivity times λ is 17.8 × 10⁻¹⁶ Ω m² in the ab plane and 13.8 along c, with a harmonic mean of 16.2."]}, "run_times": {"this_property": ["r²SCAN single point with band energies, 2 runs (6 atoms, 384 k-points): 15 s (bands at 72 k-points) and 17 s (bands at 180 k-points) on 4 vCPUs (AMD EPYC).", "r²SCAN single point with band energies, 5 runs (6 atoms, 384 k-points): from 9 s (bands at 320 k-points) to 16 s (bands at 1,050 k-points) on 16 vCPUs (AMD EPYC), summing to 65 s.", "BoltzTraP2, band interpolation and Boltzmann transport, 4 runs (6 atoms, 6 bands): from 7 s (424 irreducible k-points) to 16 s (1,050 irreducible k-points) on 4 vCPUs (AMD EPYC), summing to 43 s.", "Together these used 22 vCPU-minutes."]}}